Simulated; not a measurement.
{"formula": "Ca2AgIn7", "space_group": "P-4m2", "property": "optical response and colour of a metal", "method": {"name": "r²SCAN", "program": "dft", "known_error": "In our tests on 21 metals, its reflectance near 633 nm missed the measured one by 4 percentage points in the median, but by 19 to 28 in copper, TiN and AuAl₂, and in an earlier test by 38 in VN."}, "notes": ["The spectrum is that of independent particles, without local fields or spin–orbit coupling. The free electrons' damping isn't calculated, but taken as 0.1 eV. The transitions between bands are smeared by 0.1 eV, and their lifetimes, which would smooth peaks and dips, are left out.", "A reflectance is a flat surface's at normal incidence, and the colour is that of its mirror reflection in daylight. They and ε are means over polarisations. The film is free-standing and has that mean ε, and the sunlight is AM1.5G. The sphere is far smaller than the wavelength, and a value for a range is a mean over photon energy.", "The lowest plasmon is taken as the first energy at which ε₁ rises through zero with an ε₂ under 2, or under 5 if that zero is sharp. The strongest peak of energy loss can lie far higher. Over 8 eV ε₁ often grazes zero, so the plasmon can be many eV wide, and another zero could have counted. Its energy hasn't been tested against measurement."], "values": {"unscreened_plasma_energy_of_free_electrons_eV": 4.34, "least_unscreened_plasma_energy_over_polarisations_eV": 2.21, "polarisation_of_plasmon_and_onset": "across c", "lowest_plasmon_eV": 11.13, "interband_onset_eV": null, "reflectance_percent": {"450 nm": 68, "550 nm": 62, "633 nm": 63, "650 nm": 62}, "permittivity_at_633_nm": {"ε1": -3.1, "ε2": 32}, "interband_ε2": {"0.5 eV": 33, "0.75 eV": 28, "1 eV": 36, "1.25 eV": 33, "1.5 eV": 33, "2 eV": 31, "3 eV": 14, "5 eV": 3.6}, "plasmonic_quality_−ε1/ε2_at_633_nm": 0.1, "colour_CIELAB": {"L*": 83, "a*": 2, "b*": -4, "C*": 4}, "sunlight_absorbed_by_an_opaque_piece_percent": 36, "daylight_through_a_10_nm_film_percent": 15, "width_of_hyperbolic_range_eV": 0.12, "absorption_of_a_small_sphere_in_water_um2_per_um3": {"400 to 700 nm": 11, "700 to 1350 nm": 4.6}, "mean_interband_ε2_from_800_to_2500_nm": 32}, "structure": {"cell": {"a": 4.626, "c": 12.499}, "sites": [["Ca", "2g", 0, 0.5, 0.2305], ["Ag", "1a", 0, 0, 0], ["In", "1b", 0.5, 0.5, 0], ["In", "1c", 0.5, 0.5, 0.5], ["In", "1d", 0, 0, 0.5], ["In", "2g", 0, 0.5, 0.6456], ["In", "2g", 0, 0.5, 0.8661]], "relaxed_in": "r²SCAN", "starting_structure": "a guess, made by putting other elements into another crystal's structure, and relaxing or resizing it with learned potentials"}, "ground_state": {"method": "r²SCAN", "program": "dft", "energy_above_hull_meV_per_atom": 64, "magnetic_order": "none"}, "notes_on_the_results": {"notes": ["The free electrons' plasma energy is 4.34 eV (5.1 across c and 2.2 along c). The plasmon is given for light polarised across c, where the crystal conducts best. That polarisation's ε₁ first rises through zero at 1.19 eV, but with an ε₂ of 16 that is too damped to count as a plasmon. The lowest zero that is sharp, or has little loss, is the plasmon at 11.13 eV.", "Up to 8 eV, the mean ε₂ of the transitions between bands has a local peak of 36 at 1.1 eV. For light polarised across c, the ε₂ of the transitions between bands is already over 1 at 0.3 eV, the lowest energy that is looked at, so no onset is given. A clear window, in which it stays under 1 just above the plasmon, is looked for only where the plasmon lies under 5 eV.", "At 633 nm, depending on the polarisation, it reflects 61% across c and 65% along c, a contrast of 4 points.", "Between 0.5 and 5 eV, a small sphere of it in water absorbs with its most prominent peak at 1.17 eV, where its cross-section for each volume is 5.5 μm² per μm³ and ε is −1.1 + 16i for the polarisation that absorbs most. By 5 eV that cross-section has risen further, to 120. The sphere's plasmon needs ε₁ near −3.5 and a small ε₂.", "From 0.65 eV to 0.77 eV the crystal is hyperbolic: ε₁ is negative for one polarisation and positive for another, and in both larger in size than ε₂. The loss matters least at 0.69 eV, where ε is −37 + 33i across c and 40 + 35i along c. Its lower end is set by the positive ε₁, and just beyond it ε is 35 + 36i along c. Its upper end is set by the negative ε₁, and just beyond it ε is −27 + 28i across c."]}, "run_times": {"this_property": ["r²SCAN single point with independent-particle optics (10 atoms, 256 k-points, 128-point k-mesh for the optics, 150 bands, k·p interpolation between the k-points): 3.4 min on 4 vCPUs (Intel Xeon)."]}}